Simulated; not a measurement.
{"formula": "RbGd(SO4)2·H2O", "space_group": "P2_1/c", "property": "band gap", "method": {"name": "HSE06, without phonons or spin–orbit coupling", "program": "dft", "known_error": "In our tests on 19 crystals other than halides to which it gave over 6 eV, HSE06 missed the measured gap, mostly an edge of absorption, by 0.65 eV on average, and was usually too narrow."}, "notes": ["HSE06 with spin–orbit coupling isn't set up here for magnets.", "Coordinates of k are in the reciprocal axes of the conventional cell.", "The remaining notes are on the crystal's structure and ground state.", "r²SCAN can choose the wrong magnetic order, or give one to a crystal that really has none."], "caution": "The crystal's structure or ground state is in some doubt; see the notes after the results.", "values": {"band_gap_eV": 7.4, "gap_type": "direct", "valence_top_at": "Γ", "conduction_bottom_at": "Γ", "least_direct_gap_eV": 7.4, "band_gap_with_spin_orbit_eV": null}, "structure": {"cell": {"a": 10.299, "b": 8.336, "c": 10.473, "beta": 119.42}, "sites": [["Rb", "4e", 0.2073, 0.1591, 0.1797], ["Gd", "4e", 0.255, 0.64, 0.039], ["H", "4e", 0.4434, 0.5598, 0.638], ["H", "4e", 0.3278, 0.5178, 0.4792], ["S", "4e", 0.057, 0.6357, 0.184], ["S", "4e", 0.4944, 0.2058, 0.5977], ["O", "4e", 0.069, 0.7398, 0.5877], ["O", "4e", 0.0857, 0.707, 0.324], ["O", "4e", 0.0957, 0.0677, 0.3883], ["O", "4e", 0.1678, 0.5112, 0.2041], ["O", "4e", 0.342, 0.5834, 0.5619], ["O", "4e", 0.3784, 0.6202, 0.9016], ["O", "4e", 0.4048, 0.0901, 0.6302], ["O", "4e", 0.4027, 0.2119, 0.9593], ["O", "4e", 0.4447, 0.677, 0.2795]], "relaxed_in": "r²SCAN", "starting_structure": "a measured one from the Crystallography Open Database"}, "ground_state": {"method": "r²SCAN", "program": "dft", "energy_above_hull_meV_per_atom": 0, "band_gap_eV": 4.63, "magnetic_order": "ferromagnetic", "kind_of_order_is_decided_in_this_method": false}, "notes_on_the_results": {"notes": ["Both edges belong to the majority spin.", "The valence bands are as high at a point near k = (0.11, 0, 0.11), to within 0.01 eV.", "The remaining notes are on the crystal's structure and ground state.", "The magnetic order is undecided, since the lowest states are too close to rank with confidence."]}, "run_times": {"this_property": ["HSE06 single point with band energies (60 atoms, 8 k-points, bands at 6 k-points, spin-polarised): 1.7 min on 32 vCPUs (Intel Xeon)."]}}